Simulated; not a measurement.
{"what": "The least recoil energy that knocks F off a surface, as in sputtering and in the ion step of plasma atomic layer etching", "surface": "AlN(0001), with three F for every four top Al atoms", "kick": "It's given to the F atom, along the outward normal.", "series": "Other records change the material, its ending, the modifier, its coverage, the kicked atoms or the angle.", "method": "Born–Oppenheimer molecular dynamics in plane-wave PAW DFT, with r²SCAN in VASP, a cutoff of 400 eV and no dipole correction. It has Γ alone, Gaussian smearing of 0.08 eV, whose free energy it follows, and the PAW files Al, F, H and N.", "search": "The kicked atoms are given one common velocity, and the rest start still, at 0 K. Velocity Verlet moves them on VASP's forces, with no thermostat and a time step that keeps each move under about 0.1 Å. As bonds stretch, the electrons are solved again from spin-polarised starts, and a lower state is taken. A trial near the threshold then goes back to about where that state became the lower. The energy that it still gains is added to the outward motion of the kicked atoms and their ligands. A trial ends once the leading atom has turned back, or has come clear, with whatever it carries, by 2.5 Å more than the covalent radii's sum and at least 4 Å, or by 0.8 Å less once it's over the whole slab and pulled by under 0.2 eV/Å. One that does neither in 1.6 ps or 700 steps, or that nears the slab's next image, counts as not leaving. One that is clear counts as leaving if it has energy to spare. That is its kinetic energy along the normal, less the binding that remains and the numerical drift of the total energy, of which a hot molecule, or one with atoms that weren't kicked, is charged only its rise's share. The binding comes from the slab and the fragment calculated apart, each neutral and as it stands. Kicks are tried until one that takes it off and one that doesn't lie within 6%. That assumes that a stronger kick never does less, which can fail where the atom runs into others or can take them with it. Where that seemed likely, a weaker kick was tried too.", "limits": "This is one site and one direction, and counts only the first flight. What leaves is taken to be neutral, and the electrons stay in their lowest state that was found. Their total spin is free to change, which a real flight may be too quick for, and would then cost more. There are no vibrations, which would spread the threshold, and no spin–orbit coupling, which would lower it for a heavy open-shell atom. It isn't the ion energy at which sputtering begins, since an ion passes on only part of its energy, and that has to be turned outwards.", "check_against_measurements": "Three thresholds in r²SCAN were checked against electron-beam damage. A threshold's largest part is the energy to free an atom, which was checked by 24 elements' cohesive energies, without zero-point or spin–orbit terms. In r²SCAN those are a mean of 0.36 eV (6%) off, and the differences between elements 0.51 eV (25%), of which 94% have the right sign. The three thresholds meet the marks that were set beforehand, and those differences miss theirs, of 20%. Neither check has a surface of this sort, so it's unchecked.", "slab": "Al₄₈F₉H₉N₄₈, over 100 Å². The slab was cut from the bulk crystal, with 4 bilayers, and H on three in four of the back's N atoms, which fills its bands. The lowest 2 bilayers and those H are held. The top's arrangement is the lowest in DFT of several that annealing with the learned potential PET-MAD-S proposed. The slab is undoped, so the field of the crystal's spontaneous polarisation isn't screened by carriers. Its lowest empty level lies at its back, which narrows its gap and can take an adsorbate's electron. In the pattern that was calculated for this cell, two F in three lean into uneven bridges. Its lattice is r²SCAN+rVV10's, from our DFT code. Its free atoms were relaxed in r²SCAN in VASP, to a largest force of 0.04 eV/Å.", "threshold_in_r²SCAN": {"eV": 7.86, "between_eV": [7.588, 8.005], "found": "where the spare energy vanishes, by interpolation", "the_F_leaves_just_above_it_as": "F", "ratio_to_the_frozen_removal_energy": 1.1}, "doubts": ["Some of these results are doubtful; see the notes after them."], "the_kicked_atoms": {"about": "In r²SCAN, before the kick. Bonds are judged by distance, up to 1.25 times the covalent radii's sum, but none is counted between a compound's cations, and only one for an H on a non-metal. Bader's charges scatter by about 0.1 e between like atoms.", "kicked_mass_Da": 19.0, "depth_of_the_F_under_the_highest_atom_Å": 0.49, "bonds_to_the_rest_Å": {"F–Al": [1.85, 2.12]}, "Bader_charges_e": {"the_kicked_F": -0.9, "mean_of_the_atoms_that_hold_it": {"Al": 2.44}}, "the_slab's_gap_on_these_k_points_eV": 3.96}, "frozen_removal_energy": {"about": "The energy to take the kicked atoms far away with every atom frozen, theirs and the slab's, as single points on the r²SCAN structure. The slab and the free atoms are each neutral, and each the lowest that a few starting spins led to. The other methods start from r²SCAN's electronic states, and only rVV10 has long-range dispersion. Nothing relaxes, so it's more than a desorption energy.", "eV": {"r²SCAN": 7.14, "r²SCAN+rVV10": 7.2, "PBEsol": 7.33, "RPBE": 6.68, "HSE06": 6.93}, "the_methods": "agree that it costs energy", "spread_eV": 0.65, "spread_%_of_r²SCAN's": 9.1, "moments_in_r²SCAN_μB": {"free F": 1, "the slab that is left": 1.0}}, "trials_in_r²SCAN": [{"kick_eV": 7.588, "outcome": "F comes clear, but would fall back", "after_fs": 53, "steps_calculated": 36, "highest_rise_Å": 3.01, "kinetic_energy_along_the_normal_eV": 1.32, "binding_that_remains_eV": 1.54, "spare_eV": -0.28, "gained_by_changes_of_spin_state_eV": 0.03, "drift_of_the_total_energy_%_of_the_kick": 0.8}, {"kick_eV": 8.005, "outcome": "F leaves", "after_fs": 50, "steps_calculated": 36, "highest_rise_Å": 3.02, "kinetic_energy_along_the_normal_eV": 1.73, "binding_that_remains_eV": 1.52, "spare_eV": 0.15, "gained_by_changes_of_spin_state_eV": 0.03, "drift_of_the_total_energy_%_of_the_kick": 0.7}, {"kick_eV": 8.445, "outcome": "F leaves", "after_fs": 47, "steps_calculated": 36, "highest_rise_Å": 3.03, "kinetic_energy_along_the_normal_eV": 2.16, "binding_that_remains_eV": 1.52, "spare_eV": 0.59, "gained_by_changes_of_spin_state_eV": 0.03, "drift_of_the_total_energy_%_of_the_kick": 0.6}, {"kick_eV": 10.3, "outcome": "F leaves", "after_fs": 37, "steps_calculated": 33, "highest_rise_Å": 2.95, "kinetic_energy_along_the_normal_eV": 4.07, "binding_that_remains_eV": 1.59, "spare_eV": 2.42, "gained_by_changes_of_spin_state_eV": 0.04, "drift_of_the_total_energy_%_of_the_kick": 0.6}], "the_slowest_flight_that_left": {"about": "In r²SCAN, after the kick of 8.005 eV. The rise, the kinetic energy and the pull are along the normal, for the centre of mass of the kicked atoms with any ligands that hung on them, less any that have broken away. Their moment is that within the PAW spheres, which hold only part of it.", "columns": ["fs", "rise_Å", "kinetic_energy_eV", "the_cell's_potential_energy_eV", "pull_back_eV_per_Å", "moment_μB"], "rows": [[6.11, 0.54, 6.94, 1.08, 3.15, 0.0], [12.93, 1.07, 5.18, 2.74, 3.21, 0.0], [19.49, 1.51, 3.91, 3.9, 2.49, 0.0], [28.68, 2.05, 2.79, 4.96, 1.71, 0.0], [39.5, 2.58, 2.05, 5.65, 1.12, 0.0], [49.66, 3.02, 1.73, 5.98, 0.57, 0.34]], "hardest_pull_eV_per_Å": 3.37, "at_a_rise_of_Å": 0.72, "as_F_comes_clear": {"angle_from_the_normal_deg": 6, "kinetic_energy_of_its_sideways_motion_eV": 0.02, "kinetic_energy_of_the_slab_eV": 0.34, "largest_move_of_an_atom_of_the_slab_Å": 0.24}}, "least_energy_of_a_particle_that_could_give_the_kick": {"about": "By the kinematics of one elastic head-on collision, from the r²SCAN threshold. They hold only for one direct hit from behind the atom, as by an electron that has crossed a thin foil, and aren't thresholds for a plasma's ions.", "an_ion_eV": {"He": 13.7, "Ne": 7.87, "Ar": 9.0, "Kr": 13.0, "Xe": 17.8}, "an_electron_keV": 64.0}, "tests_of_the_method": {"The frozen removal energy in r²SCAN on a shifted 2×2 mesh": {"eV": 7.17, "difference_eV": 0.03, "difference_%": 0.4}}, "structure": {"about": "In Å, with atoms counted from 0.", "cell": [[10.752, 0.0, 0.0], [-5.376, 9.311, 0.0], [0.0, 0.0, 24.8]], "symbols": ["N", "N", "N", "N", "N", "N", "N", "N", "N", "N", "N", "N", "Al", "Al", "Al", "Al", "Al", "Al", "Al", "Al", "Al", "Al", "Al", "Al", "N", "N", "N", "N", "N", "N", "N", "N", "N", "N", "N", "N", "Al", "Al", "Al", "Al", "Al", "Al", "Al", "Al", "Al", "Al", "Al", "Al", "N", "N", "N", "N", "N", "N", "N", "N", "N", "N", "N", "N", "Al", "Al", "Al", "Al", "Al", "Al", "Al", "Al", "Al", "Al", "Al", "Al", "N", "N", "N", "N", "N", "N", "N", "N", "N", "N", "N", "N", "Al", "Al", "Al", "Al", "Al", "Al", "Al", "Al", "Al", "Al", "Al", "Al", "H", "H", "H", "H", "H", "H", "H", "H", "H", "F", "F", "F", "F", "F", "F", "F", "F", "F"], "positions": [[-0.896, 4.656, 3.022], [-0.898, 7.759, 3.023], [-3.583, 9.309, 3.023], [1.793, 3.105, 3.023], [1.793, 6.206, 3.023], [4.48, 1.552, 3.022], [4.478, 4.656, 3.023], [4.48, 7.759, 3.022], [7.169, 0.002, 3.022], [7.169, 3.102, 3.022], [-3.583, 6.209, 3.022], [9.854, 1.552, 3.023], [-1.755, 6.144, 3.586], [3.621, 0.064, 3.586], [0.896, 1.552, 3.617], [0.823, 4.656, 3.586], [0.896, 7.759, 3.617], [3.621, 3.04, 3.586], [3.621, 6.271, 3.586], [3.621, 9.248, 3.586], [6.198, 1.552, 3.586], [6.272, 4.656, 3.617], [6.198, 7.759, 3.586], [-1.755, 3.167, 3.586], [-1.792, 6.208, 5.481], [3.584, 0.0, 5.481], [0.896, 1.552, 5.481], [0.896, 4.656, 5.481], [0.896, 7.759, 5.481], [3.584, 3.104, 5.481], [3.584, 6.208, 5.481], [8.96, 0.0, 5.481], [6.272, 1.552, 5.481], [6.272, 4.656, 5.481], [-4.48, 7.759, 5.481], [-1.792, 3.104, 5.481], [-0.896, 4.656, 6.069], [-0.896, 7.759, 6.069], [1.792, 0.0, 6.069], [1.792, 3.104, 6.069], [1.792, 6.208, 6.069], [4.48, 1.552, 6.069], [4.48, 4.656, 6.069], [4.48, 7.759, 6.069], [7.168, 0.0, 6.069], [7.168, 3.104, 6.069], [-3.584, 6.208, 6.069], [-0.896, 1.552, 6.069], [-0.921, 4.635, 7.928], [-0.862, 7.748, 7.927], [1.793, 0.002, 7.965], [1.785, 3.069, 7.927], [1.79, 6.208, 7.965], [4.51, 1.564, 7.928], [4.458, 4.676, 7.927], [4.482, 7.757, 8.009], [1.787, 9.309, 8.009], [7.165, 3.108, 7.965], [-3.591, 6.237, 7.927], [-0.892, 1.554, 8.008], [-1.792, 6.208, 8.485], [3.618, 0.0, 8.476], [0.909, 1.54, 8.632], [0.879, 4.627, 8.475], [0.9, 7.742, 8.632], [3.584, 3.104, 8.485], [3.568, 6.202, 8.625], [8.96, 0.0, 8.637], [6.275, 1.569, 8.626], [6.255, 4.684, 8.483], [-4.467, 7.771, 8.625], [8.944, 3.109, 8.625], [-1.793, 6.208, 10.326], [3.709, 0.0, 10.295], [0.962, 1.532, 10.576], [0.834, 4.549, 10.294], [0.881, 7.692, 10.578], [3.583, 3.105, 10.325], [3.535, 6.161, 10.57], [8.96, 0.0, 10.549], [6.257, 1.619, 10.573], [6.21, 4.763, 10.299], [-4.414, 7.779, 10.572], [8.911, 3.15, 10.571], [-0.88, 4.742, 10.998], [-0.979, 7.73, 10.999], [-3.347, 9.31, 11.118], [1.858, 3.162, 10.997], [1.678, 6.002, 11.117], [4.398, 1.582, 10.998], [4.495, 4.57, 11.0], [4.493, 7.738, 11.137], [7.144, 0.001, 11.142], [7.053, 3.308, 11.118], [-3.517, 6.151, 10.999], [-0.884, 1.573, 11.141], [-0.886, 7.759, 2.0], [1.787, 0.009, 2.0], [1.787, 3.095, 2.0], [1.787, 6.216, 2.0], [4.49, 4.656, 2.0], [1.787, 9.302, 2.0], [7.163, 3.113, 2.0], [7.163, 6.198, 2.0], [-0.886, 1.552, 2.0], [-2.25, 7.957, 12.322], [3.131, 1.358, 12.322], [2.3, 4.383, 12.318], [-0.059, 5.722, 12.324], [4.59, 7.564, 12.804], [6.949, 0.004, 12.808], [5.319, 3.582, 12.323], [7.676, 4.935, 12.321], [-0.789, 1.745, 12.807]], "held_atoms": [0, 1, 2, 3, 4, 5, 6, 7, 8, 9, 10, 11, 12, 13, 14, 15, 16, 17, 18, 19, 20, 21, 22, 23, 24, 25, 26, 27, 28, 29, 30, 31, 32, 33, 34, 35, 36, 37, 38, 39, 40, 41, 42, 43, 44, 45, 46, 47, 96, 97, 98, 99, 100, 101, 102, 103, 104], "kicked_atoms": [105], "direction_of_the_kick": [0, 0, 1], "moves_of_over_0.2_Å_by_the_end_of_the_trial_at_8.005_eV": {"N 73": [-0.04, -0.09, 0.21], "Al 85": [0.19, -0.07, 0.12], "Al 86": [-0.15, 0.14, 0.05], "F 105": [0.15, 0.04, 3.02]}}, "notes_on_the_results": {"doubts": ["At 7.588 eV much binding remained where the trajectory stopped, 1.54 eV (20% of the kick). That usually means that the fragment still shares charge with the slab, which r²SCAN exaggerates. Any further loss to the slab is neglected.", "At 8.005 eV much binding remained where the trajectory stopped, 1.52 eV (19% of the kick). That usually means that the fragment still shares charge with the slab, which r²SCAN exaggerates. Any further loss to the slab is neglected."]}, "run_times": ["r²SCAN relaxation in VASP (114 atoms): 345 s on 32 vCPUs (AMD EPYC).", "single point in VASP (r²SCAN), 8 runs (113 to 114 atoms): 54 to 362 s each on 32 vCPUs (AMD EPYC).", "single points of a free atom or molecule in VASP, in several spin states (r²SCAN) (1 atoms): 45 s on 16 vCPUs (AMD EPYC).", "a leg of a r²SCAN trajectory in VASP, 4 runs (114 atoms): 1,637 to 2,817 s each on 32 vCPUs (AMD EPYC, Intel Xeon).", "single points in VASP (r²SCAN, r²SCAN+rVV10, PBEsol, RPBE), 2 runs (113 to 114 atoms): 101 to 276 s each on 32 vCPUs (AMD EPYC).", "single points of a free atom or molecule in VASP, in several spin states (r²SCAN, r²SCAN+rVV10, PBEsol, RPBE) (1 atoms): 59 s on 16 vCPUs (AMD EPYC).", "r²SCAN single point in VASP, with Bader's charges by critic2 (114 atoms): 105 s on 32 vCPUs (AMD EPYC).", "single points in VASP (r²SCAN, HSE06), 2 runs (113 to 114 atoms): 429 to 609 s each on 32 vCPUs (AMD EPYC, Intel Xeon).", "single points of a free atom or molecule in VASP, in several spin states (r²SCAN, HSE06) (1 atoms): 47 s on 16 vCPUs (AMD EPYC)."]}